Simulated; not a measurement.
{"material": "amorphous B₀.₉Sc₀.₁O₁.₅ on GaN", "family": "amorphous insulators on GaN and silicon carbide", "design": {"channel": "GaN", "host": "B", "guest": "Sc", "share": 0.1, "nitrogen": 0}, "what": "one cell of amorphous B₀.₉Sc₀.₁O₁.₅", "formula": "Sc5B45O75", "method": "Quenched from the melt with the learned potential PET-MAD, which also gave the vibrations, and relaxed with its cell in r²SCAN (our DFT code). The gap with vibrations is from one snapshot, so its difference from the gap at rest is noisy. A gap is at Γ. It passes over one filled level for every 20 anions, and up to as many empty ones that are spread over fewer than ten atoms. The optical permittivity is from r²SCAN in VASP.", "check_against_measurements": {"summary": "Barriers for holes were compared with 18 photoemission values from three groups, mostly of simple oxides on GaN. A change of insulator within one group's values was 0.63 eV off, against 1.03 eV for predicting no change, but among the metal oxides alone it was hardly better than predicting no change. Barriers for electrons failed the same check (1.6 eV off, no better than no change), and oxynitrides, the interface's own dipole and the other properties are unchecked.", "properties": {"barrier for holes": {"bar": "missed, with an error in a change of 0.63 eV, where 0.5 was allowed and predicting no change gives 1.03", "least_change_taken_as_resolved": "0.65 eV"}}, "failed": {"barrier for electrons": "an error in a change of 1.63 eV, against a bar of 0.50 and 1.60 for predicting no change"}}, "known_limit": "Against 12 measured cases on GaN and SiC, ten of this method's conduction edges were within about 0.8 eV, as often high as low. MgO's was about 3 eV too low, and that of an oxide of Al and Ti 1.5 eV too high. So a change in the barrier for electrons between insulators was no better than predicting none.", "caveats": ["By our own rule, a cell is partly crystallised if its cations' strongest Bragg peak is over half a perfect crystal's. Glassy ones have 0.15 to 0.4 of it, and some lie between.", "The hybrid's gaps of these glasses can miss those of real films by about 2 eV either way. Silica's is 9.9 eV against a measured 8.9 (Afanas'ev and Stesmans, 2000), and MgO's barriers on GaN are 2.3 eV for holes and 0.1 for electrons, against a measured 1.2 and 2.8 (Supardan and colleagues, 2019)."], "quench_ps": 14.4, "partly_crystallised": false, "density_g_cm3": 1.73, "optical_permittivity_zz": 2.05, "gap_ev": {"r2scan": 5.901, "hse06": 7.152, "dielectric_dependent_pbe0": 10.076, "dielectric_dependent_pbe0_with_vibrations": 9.968}, "cations": {"B": {"anions_around": 3.0, "median_bond_angstrom": 1.365}, "Sc": {"anions_around": 5.6, "median_bond_angstrom": 2.116}}, "largest_force_left_ev_angstrom": 0.315, "structure_from_learned_potential": {"lattice_angstrom": [[12.084, 0.0, 0.0], [0.0, 12.084, 0.0], [0.0, 0.0, 12.084]], "sites_fractional": [["Sc", 0.3594, 0.574, 0.871], ["O", 0.0841, 0.5264, 0.0296], ["O", 0.4803, 0.6845, 0.1499], ["O", 0.311, 0.2754, 0.2056], ["O", 0.8875, 0.4698, 0.6164], ["O", 0.5848, 0.799, 0.0327], ["O", 0.053, 0.0103, 0.6379], ["B", 0.1877, 0.5017, 0.6435], ["O", 0.3588, 0.8844, 0.5591], ["O", 0.3704, 0.4725, 0.1187], ["O", 0.7841, 0.8618, 0.8249], ["O", 0.209, 0.6236, 0.9103], ["O", 0.2477, 0.4491, 0.7266], ["O", 0.0756, 0.5056, 0.6504], ["B", 0.5874, 0.8334, 0.6096], ["O", 0.2193, 0.8485, 0.687], ["B", 0.1207, 0.619, 0.9746], ["B", 0.811, 0.4998, 0.1443], ["Sc", 0.8055, 0.9716, 0.9534], ["B", 0.6205, 0.2317, 0.425], ["O", 0.9128, 0.8458, 0.0091], ["B", 0.0584, 0.945, 0.549], ["B", 0.2604, 0.3362, 0.7364], ["B", 0.7447, 0.0966, 0.7246], ["B", 0.1199, 0.4795, 0.3252], ["Sc", 0.2268, 0.9646, 0.3413], ["B", 0.0976, 0.4131, 0.0348], ["O", 0.8509, 0.7625, 0.4823], ["O", 0.55, 0.9124, 0.536], ["B", 0.5374, 0.0542, 0.7492], ["B", 0.3788, 0.1814, 0.7205], ["B", 0.5779, 0.5307, 0.6841], ["O", 0.8528, 0.4806, 0.0416], ["O", 0.9093, 0.2607, 0.8427], ["B", 0.9551, 0.3494, 0.8929], ["Sc", 0.9327, 0.7763, 0.8513], ["B", 0.8726, 0.5263, 0.9416], ["O", 0.2049, 0.4121, 0.2944], ["O", 0.6581, 0.9782, 0.0134], ["O", 0.5619, 0.3133, 0.3745], ["B", 0.5232, 0.6984, 0.2523], ["O", 0.5241, 0.7421, 0.6338], ["B", 0.4445, 0.937, 0.5066], ["O", 0.4161, 0.013, 0.427], ["B", 0.0181, 0.858, 0.2493], ["O", 0.8885, 0.112, 0.9786], ["B", 0.9194, 0.8325, 0.4262], ["O", 0.0377, 0.343, 0.9676], ["O", 0.9023, 0.224, 0.533], ["O", 0.1754, 0.2685, 0.7705], ["B", 0.5073, 0.7151, 0.0435], ["B", 0.8824, 0.1571, 0.879], ["O", 0.7263, 0.6198, 0.5197], ["B", 0.5752, 0.42, 0.3453], ["B", 0.3001, 0.8164, 0.7607], ["O", 0.0488, 0.7137, 0.9778], ["O", 0.8529, 0.6257, 0.8971], ["O", 0.3853, 0.4211, 0.9216], ["O", 0.5107, 0.4645, 0.2649], ["B", 0.9256, 0.4042, 0.2889], ["O", 0.5788, 0.502, 0.5742], ["O", 0.2928, 0.112, 0.7487], ["B", 0.4526, 0.6825, 0.693], ["B", 0.3482, 0.7416, 0.3528], ["O", 0.4848, 0.1454, 0.7076], ["O", 0.9718, 0.9109, 0.4905], ["O", 0.6339, 0.7051, 0.2774], ["O", 0.4743, 0.5743, 0.7216], ["B", 0.7935, 0.6737, 0.4439], ["B", 0.7924, 0.2015, 0.5408], ["O", 0.0176, 0.9075, 0.8028], ["O", 0.4597, 0.6643, 0.957], ["O", 0.2425, 0.1201, 0.3056], ["O", 0.8315, 0.0877, 0.7982], ["O", 0.9307, 0.8252, 0.3156], ["B", 0.9485, 0.3045, 0.467], ["O", 0.5174, 0.3804, 0.077], ["O", 0.037, 0.7923, 0.1573], ["B", 0.5728, 0.9082, 0.0069], ["O", 0.2867, 0.6879, 0.4342], ["B", 0.25, 0.8847, 0.5849], ["O", 0.7504, 0.1328, 0.6196], ["O", 0.6477, 0.0555, 0.7657], ["B", 0.3257, 0.182, 0.2679], ["O", 0.9193, 0.3146, 0.3592], ["O", 0.0849, 0.9404, 0.2759], ["O", 0.8053, 0.6381, 0.3378], ["B", 0.4696, 0.4366, 0.1657], ["O", 0.3119, 0.8332, 0.3037], ["B", 0.4768, 0.0996, 0.3784], ["O", 0.1064, 0.0862, 0.8061], ["O", 0.1692, 0.9191, 0.5105], ["B", 0.7243, 0.641, 0.259], ["O", 0.247, 0.5541, 0.5644], ["O", 0.4665, 0.9422, 0.9714], ["B", 0.9935, 0.4492, 0.5938], ["O", 0.6895, 0.8448, 0.6517], ["O", 0.4357, 0.1522, 0.2895], ["O", 0.0262, 0.3735, 0.5142], ["O", 0.1392, 0.5636, 0.398], ["O", 0.649, 0.4908, 0.3938], ["O", 0.0157, 0.471, 0.2812], ["O", 0.4544, 0.7027, 0.3419], ["O", 0.9109, 0.4516, 0.8602], ["B", 0.7676, 0.8093, 0.7263], ["B", 0.1888, 0.1547, 0.7747], ["O", 0.8417, 0.7251, 0.7062], ["B", 0.9976, 0.7861, 0.0547], ["B", 0.0588, 0.9959, 0.7524], ["O", 0.4787, 0.9604, 0.775], ["B", 0.4244, 0.9264, 0.8699], ["O", 0.5747, 0.1277, 0.4276], ["O", 0.3598, 0.2918, 0.7048], ["O", 0.7212, 0.2529, 0.4694], ["B", 0.4198, 0.4192, 0.0248], ["O", 0.3542, 0.7167, 0.739], ["O", 0.8352, 0.4246, 0.2254], ["Sc", 0.8198, 0.5597, 0.7327], ["B", 0.6524, 0.5358, 0.4959], ["B", 0.2251, 0.5999, 0.462], ["O", 0.6636, 0.5253, 0.7509], ["O", 0.3242, 0.8738, 0.8529], ["B", 0.2275, 0.3522, 0.1999], ["O", 0.7405, 0.586, 0.1614], ["O", 0.1656, 0.3604, 0.1061]]}, "structure_after_r2scan": {"lattice_angstrom": [[12.676, -0.351, -0.607], [-0.351, 12.297, 0.658], [-0.607, 0.658, 11.837]], "sites_fractional": [["Sc", 0.3427, 0.5395, 0.8875], ["O", 0.0782, 0.5199, 0.0289], ["O", 0.4614, 0.6852, 0.1106], ["O", 0.2931, 0.2961, 0.2531], ["O", 0.9061, 0.488, 0.6385], ["O", 0.5884, 0.7591, 0.9851], ["O", 0.0887, 0.9989, 0.6033], ["B", 0.1955, 0.5278, 0.6323], ["O", 0.3687, 0.8444, 0.5593], ["O", 0.3625, 0.4577, 0.085], ["O", 0.8177, 0.8726, 0.8329], ["O", 0.2136, 0.6076, 0.9187], ["O", 0.2582, 0.4707, 0.7211], ["O", 0.09, 0.5234, 0.6357], ["B", 0.5933, 0.8441, 0.6411], ["O", 0.2514, 0.8294, 0.7019], ["B", 0.1291, 0.61, 0.9761], ["B", 0.7918, 0.5553, 0.1264], ["Sc", 0.8348, 0.9455, 0.9811], ["B", 0.5969, 0.2411, 0.4634], ["O", 0.9574, 0.8325, 0.0124], ["B", 0.0902, 0.9149, 0.541], ["B", 0.2664, 0.3573, 0.7246], ["B", 0.7222, 0.106, 0.7515], ["B", 0.105, 0.4891, 0.3177], ["Sc", 0.2447, 0.9527, 0.335], ["B", 0.079, 0.4079, 0.0462], ["O", 0.8896, 0.7021, 0.4879], ["O", 0.5463, 0.9055, 0.5468], ["B", 0.5135, 0.0826, 0.7325], ["B", 0.3704, 0.2121, 0.7011], ["B", 0.5934, 0.5505, 0.6713], ["O", 0.8378, 0.596, 0.0306], ["O", 0.8532, 0.2625, 0.894], ["B", 0.9058, 0.3505, 0.9382], ["Sc", 0.9601, 0.7891, 0.8446], ["B", 0.8693, 0.552, 0.9387], ["O", 0.1875, 0.429, 0.2996], ["O", 0.7015, 0.907, 0.0414], ["O", 0.5377, 0.3208, 0.4035], ["B", 0.4941, 0.6891, 0.2215], ["O", 0.5375, 0.7698, 0.7086], ["B", 0.4424, 0.9202, 0.5195], ["O", 0.4047, 0.0103, 0.451], ["B", 0.0575, 0.805, 0.2594], ["O", 0.8999, 0.0918, 0.0113], ["B", 0.966, 0.7728, 0.4402], ["O", 0.0066, 0.3427, 0.9892], ["O", 0.8799, 0.2517, 0.542], ["O", 0.1817, 0.2866, 0.7472], ["B", 0.5108, 0.6817, 0.0116], ["B", 0.8504, 0.1528, 0.9251], ["O", 0.735, 0.6039, 0.507], ["B", 0.5574, 0.4191, 0.3461], ["B", 0.3334, 0.7865, 0.776], ["O", 0.0794, 0.7108, 0.977], ["O", 0.9054, 0.6196, 0.8508], ["O", 0.3569, 0.3726, 0.9119], ["O", 0.4984, 0.4528, 0.2474], ["B", 0.9054, 0.433, 0.2755], ["O", 0.5829, 0.5041, 0.5681], ["O", 0.2862, 0.1393, 0.7188], ["B", 0.4727, 0.6784, 0.7236], ["B", 0.3446, 0.7502, 0.3186], ["O", 0.4707, 0.1805, 0.694], ["O", 0.0056, 0.8529, 0.5061], ["O", 0.599, 0.697, 0.265], ["O", 0.4967, 0.578, 0.704], ["B", 0.8003, 0.6597, 0.4307], ["B", 0.7817, 0.2184, 0.5707], ["O", 0.0452, 0.9157, 0.7841], ["O", 0.4788, 0.6044, 0.9427], ["O", 0.2352, 0.1087, 0.2918], ["O", 0.7757, 0.0895, 0.8581], ["O", 0.9901, 0.7557, 0.3366], ["B", 0.9193, 0.3363, 0.4718], ["O", 0.4642, 0.3209, 0.1009], ["O", 0.0685, 0.7449, 0.1693], ["B", 0.6084, 0.868, 0.9943], ["O", 0.2619, 0.7042, 0.3796], ["B", 0.2704, 0.8554, 0.5915], ["O", 0.7772, 0.1427, 0.6624], ["O", 0.6188, 0.0731, 0.7421], ["B", 0.3105, 0.1881, 0.2861], ["O", 0.879, 0.3544, 0.3609], ["O", 0.1083, 0.9004, 0.2718], ["O", 0.78, 0.6728, 0.3178], ["B", 0.4445, 0.4094, 0.159], ["O", 0.347, 0.8583, 0.2879], ["B", 0.4603, 0.1064, 0.41], ["O", 0.1066, 0.1042, 0.7576], ["O", 0.1921, 0.8923, 0.5096], ["B", 0.6904, 0.6557, 0.2433], ["O", 0.2466, 0.5911, 0.5509], ["O", 0.5324, 0.9403, 0.9425], ["B", 0.997, 0.469, 0.5985], ["O", 0.6972, 0.8665, 0.6637], ["O", 0.4171, 0.1675, 0.319], ["O", 0.0025, 0.4006, 0.5146], ["O", 0.1247, 0.5682, 0.3887], ["O", 0.6356, 0.4919, 0.3837], ["O", 0.0058, 0.4731, 0.2647], ["O", 0.4208, 0.6829, 0.2996], ["O", 0.8512, 0.4427, 0.9296], ["B", 0.7871, 0.8365, 0.7295], ["B", 0.1895, 0.1757, 0.7406], ["O", 0.8568, 0.7719, 0.6919], ["B", 0.0342, 0.7637, 0.0588], ["B", 0.0794, 0.0031, 0.7191], ["O", 0.4483, 0.9921, 0.7588], ["B", 0.4562, 0.9224, 0.8578], ["O", 0.5544, 0.1354, 0.4686], ["O", 0.3562, 0.3222, 0.6888], ["O", 0.6947, 0.2665, 0.5126], ["B", 0.3893, 0.37, 0.0202], ["O", 0.3694, 0.687, 0.7539], ["O", 0.8246, 0.467, 0.198], ["Sc", 0.8304, 0.6063, 0.6852], ["B", 0.6493, 0.5302, 0.4869], ["B", 0.2138, 0.6186, 0.4376], ["O", 0.6863, 0.5712, 0.728], ["O", 0.382, 0.8362, 0.8644], ["B", 0.2077, 0.3597, 0.2228], ["O", 0.7035, 0.6058, 0.1498], ["O", 0.1504, 0.3531, 0.1211]]}, "run_times": ["r²SCAN and HSE06 on the channel's crystal in our DFT code (4 atoms): 11 s on 16 vCPUs (Intel Xeon).", "melt, quench and vibrations of the glass with PET-MAD, 6 runs (125 atoms): 2,809 to 3,180 s each on 4 vCPUs (AMD EPYC).", "r²SCAN relaxation of the glass in our DFT code, 6 runs (125 atoms): 286 to 665 s each on 16 vCPUs (AMD EPYC, Intel Xeon).", "levels of the glass in our DFT code, once with HSE06 and twice with dielectric-dependent PBE0, 6 runs (125 atoms): 244 to 574 s each on 16 vCPUs (AMD EPYC, Intel Xeon).", "melt and quench of the insulator on the channel with PET-MAD, 10 runs (312 atoms): 1,058 to 1,781 s each on 16 vCPUs (AMD EPYC).", "r²SCAN relaxation of the stack in our DFT code, 10 runs (402 atoms): 544 to 1,345 s each on 16 vCPUs (Intel Xeon)."]}